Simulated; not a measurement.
{"formula": "Sc4Pd2Pt3", "space_group": "C2/m", "property": "electric field gradients and quadrupole couplings", "method": {"name": "r²SCAN", "program": "our DFT code", "known_error": "These runs use's own PAW data, which differ from the ground state's."}, "notes": ["The gradients are for atoms at rest. Vzz is the tensor's principal value of largest size. A coupling is the size of eQVzz/h, for the isotope's tabulated quadrupole moment Q (Stone, IAEA, INDC(NDS)-0833, 2021). A site's number counts its element's sites in the structure's order.", "Spin–orbit coupling is left out, which can move the gradients at and beside Pt. In our tests it moved some heavy elements' by next to nothing, and Bi's in Bi₂Se₃ by over half."], "caution": "Some of these results are doubtful; see the notes after them.", "structure": {"cell": {"a": 8.714, "b": 4.21, "c": 8.609, "beta": 98.85}, "sites": [["Sc", "4i", 0.0376, 0, 0.3415], ["Sc", "4i", 0.3442, 0, 0.1144], ["Pd", "4i", 0.3158, 0, 0.7839], ["Pt", "2a", 0, 0, 0], ["Pt", "4i", 0.3451, 0, 0.4293]], "relaxed_in": "r²SCAN", "starting_structure": "a calculated one from the Alexandria database"}, "values": {"sites": {"Sc1": {"Vzz_1e21_V_per_m2": 2.26, "asymmetry": 0.77, "isotope": "45Sc", "quadrupole_coupling_size_MHz": 12.0, "highest_NQR_line_MHz": 2.41}, "Sc2": {"Vzz_1e21_V_per_m2": -2.62, "asymmetry": 0.15, "isotope": "45Sc", "quadrupole_coupling_size_MHz": 13.9, "highest_NQR_line_MHz": 2.98}, "Pd": {"Vzz_1e21_V_per_m2": -8.06, "asymmetry": 0.72, "isotope": "105Pd", "quadrupole_coupling_size_MHz": 129, "highest_NQR_line_MHz": 35.6}, "Pt1": {"Vzz_1e21_V_per_m2": -14.5, "asymmetry": 0.01, "Vzz_axis": "at 88° to its shortest bond (to Sc)"}, "Pt2": {"Vzz_1e21_V_per_m2": 10.8, "asymmetry": 0.75, "Vzz_axis": "at 80° to its shortest bond (to Sc)"}}}, "ground_state": {"method": "r²SCAN", "program": "our DFT code", "energy_above_hull_meV_per_atom": 97, "magnetic_order": "none"}, "notes_on_the_results": {"notes": ["By Löwdin's projections in our DFT code, Pt1's d orbitals hold 9.01 electrons, and dxy + dx²−y² − (dxz + dyz)/2 − dz² is 0.00, with z along the axis of Vzz; Pt2's d orbitals hold 9.04 electrons, and dxy + dx²−y² − (dxz + dyz)/2 − dz² is +0.02, with z along the axis of Vzz. These counts move charge from anions to cations, so they compare only between sites with like neighbours, and to about 0.03 electron. A positive imbalance makes Vzz more positive, but uneven p orbitals, which aren't counted, often outweigh it.", "The gradient at Pd, Pt1 and Pt2 is what is left of large parts that cancel. In our repeats of gradients over 0.3 × 10²¹ V/m² that passed our other checks, our DFT code's and VASP's sizes differed by over a quarter at 3 of 36 sites of Pd.", "At Sc1, Sc2 and Pd, a coarser mesh of k-points may change the gradient by up to a quarter, or by 0.04 × 10²¹ V/m² where it is small.", "We haven't compared a gradient at Pt1 and Pt2 with measurement, so the known error doesn't cover it."]}, "run_times": {"this_property": ["Our DFT code, r²SCAN single point with electric field gradients (9 atoms, 2,560 k-points): 3.4 min on 16 vCPUs (Intel Xeon).", "Our DFT code, r²SCAN single point with electric field gradients on a coarser k-mesh as a check (9 atoms, 1,296 k-points): 4.5 min on 4 vCPUs (Intel Xeon).", "Our DFT code, r²SCAN single point (9 atoms, 576 k-points): 19 s on 16 vCPUs (Intel Xeon).", "Together these used 78 vCPU-minutes."]}}